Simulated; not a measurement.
{"series": "The residual resistivity of TiSi2 (C54) with In on sites of Si", "what_changes": "their number", "about": "These values are gathered from the members' own records, and the series may have further members that aren't given here. A pair of members is compared in the methods that have both. The methods disagree on it if two put it in opposite orders, each by more than any stated margin, and it's otherwise too close to tell if one is within that margin. Signs are counted likewise. A percentage is null where the mean size is within the margin. Agreement between methods doesn't show that they're right.", "quantities": [{"quantity": "the residual resistivity, in µΩ·cm", "methods_and_checks": ["The Kubo–Greenwood formula on plane-wave DFT in VASP, with our own extrapolation from an added scattering rate η to none, in three random supercells of about 200 sites, with their atoms at rest after relaxations by a learned potential and then PBEsol. The cells' scatter leaves a value unsure by several per cent or more, in all the methods alike, so close members' order is unsure. We didn't calculate whether a crystal would hold so much disorder. We compared about 680 of our results with about 3 defects for each 100 sites, in PBEsol, with the dilute limit by another method and program, which they needn't match exactly. In hosts with ample carriers, about 530 defects with no spin gave a median of 0.99 times that limit, with four fifths between 0.78 and 1.22 times, and all between 0.3 and 2.5. Another 70 weak scatterers, whose limit is under 5 µΩ·cm, gave 0.8 to 2.3 times, and 34 that were run with spin 0.2 to 1.9. In semimetals and other hosts with few carriers, 46 gave 0.1 to 3.3 times. That leaves out the cases that we call unresolved and ten whose guests lay in another place, and no larger amount was compared. The functionals share these errors, so their spread is no bound on them. This method narrowly passed its lab check on crystals. r²SCAN (or PBEsol, for three with moments) was off by a factor of 1.32 on average, where our limit for passing is 1.35, against the measured residual resistivities of 21 crystals with 2 to 26% of vacancies or solutes. It gave 0.6 to 1.3 times the measured value, but 3.5 times for one nitride whose perfect crystal is unstable. It put in the right order all ten pairs that differ only in amount, and whose measured values differ by over 20%. None had interstitials or exchanged atoms, and none was of NiAl, TiN, Ru, Mo, Rh or Ir."], "members": [{"member": "2.9 for each 100 of all its sites, which is 4% of its Si sites", "r²SCAN": 18.3, "PBEsol": 18.0, "LDA": 18.0}, {"member": "11.9 for each 100 of all its sites, which is 18% of its Si sites", "r²SCAN": 57.2, "PBEsol": 56.2, "LDA": 56.4}], "agreement": {"margin": 2.0, "all methods": {"on_each_member's_sign": {"agree": 2, "disagree": 0}, "on_each_pair's_order": {"agree": 1, "disagree": 0}}, "PBEsol against r²SCAN": {"on_each_member's_sign": {"agree": 2, "disagree": 0}, "on_each_pair's_order": {"agree": 1, "disagree": 0}, "mean_difference": -0.65, "mean_absolute_difference_as_percent_of_the_mean_size": 1.7, "mean_absolute_difference_in_changes_between_members_as_percent_of_their_mean_size": 1.8}, "LDA against r²SCAN": {"on_each_member's_sign": {"agree": 2, "disagree": 0}, "on_each_pair's_order": {"agree": 1, "disagree": 0}, "mean_difference": -0.55, "mean_absolute_difference_as_percent_of_the_mean_size": 1.5, "mean_absolute_difference_in_changes_between_members_as_percent_of_their_mean_size": 1.3}}}]}